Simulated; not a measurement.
{"formula": "InAlSb2", "space_group": "R3m", "property": "point defect", "of": {"defect": "Sb on In's site"}, "method": {"name": "r²SCAN+rVV10 supercell at one k-point, searched from several starting structures in PBEsol, corrected for its size, and set against HSE06's band edges", "program": "VASP 6.6.1, with our DFT code for the band edges and the permittivity, and pydefect 0.10.1 for the correction", "known_error": "This sort of defect wasn't checked systematically, but donors' levels deeper than 0.1 eV were 0.4 eV from measured ones on average, and anion vacancies' 0.6 eV; formation energies were 0.5 eV off for Schottky and Frenkel pairs, nearly all in halides, and a like calculation of neutral oxygen vacancies was 0.8 eV off."}, "notes": ["Charges from +2 to −2 were calculated, in a supercell of 48 atoms whose images lie 11.9 Å apart. There, at one mean-value k-point, away from Γ, VASP relaxed 21 defect structures with PBEsol, and then, with r²SCAN+rVV10, the best at each charge that the defect held. A relaxation stops, often at its first step in the second functional, once it is predicted to gain under 4 meV more in the first or 8 meV in the second, and that gain is counted. One that runs out of steps may have up to 50 meV left. The size correction (after Kumagai and Oba) uses a static permittivity of 13.6 to 13.7 by axis.", "Only the nearest neighbours are listed, so longer bonds may be left out.", "The remaining notes are on the crystal's structure and ground state.", "Without spin–orbit coupling, a narrow gap in r²SCAN+rVV10 of a compound of Sb, Te, Hg or Tl can be too wide as well as too narrow.", "With spin–orbit coupling a gap in r²SCAN+rVV10 is usually too narrow, so it needn't be nearer the real one than the gap without."], "caution": "Some of these results are doubtful; see the notes after them.", "structure": {"cell": {"a": 4.48, "c": 21.959}, "sites": [["In", "3a", 0, 0, 0], ["Al", "3a", 0, 0, 0.4989], ["Sb", "3a", 0, 0, 0.1285], ["Sb", "3a", 0, 0, 0.6199]], "relaxed_in": "r²SCAN+rVV10", "starting_structure": "a calculated one from the Alexandria database"}, "values": {"host_band_gap_eV": 1.16, "stable_charges": [2, 1, 0], "transition_levels": [{"charges": "+2/+1", "above_valence_band_eV": 0.29, "below_conduction_band_eV": 0.87}, {"charges": "+1/0", "above_valence_band_eV": 0.72, "below_conduction_band_eV": 0.44}], "formation_energy_with_fermi_level_at_valence_band_top_eV": {"+2": 0.64, "+1": 0.93, "0": 1.65, "-1": 2.83, "-2": 4.05}, "formation_energy_with_fermi_level_in_mid_gap_eV": 1.51, "growth_for_these_energies": {"favours_the_defect": "most", "chemical_potentials_from_elements_at_0_K_eV": {"Sb": 0.0, "In": -0.4}, "in_equilibrium_with": ["the phases into which the crystal would decompose, in its place", "elemental Sb", "solid InSb from the Materials Project"]}, "opposite_growth": {"chemical_potentials_from_elements_at_0_K_eV": {"Sb": -0.4, "In": 0.0}, "in_equilibrium_with": ["the phases into which the crystal would decompose, in its place", "elemental In", "solid InSb from the Materials Project"], "adds_to_formation_energy_eV": 0.8}, "unpaired_electrons": {"+2": 0, "+1": 1, "0": 0}}, "ground_state": {"method": "r²SCAN+rVV10", "program": "our DFT code", "energy_above_hull_meV_per_atom": 15, "magnetic_order": "none"}, "notes_on_the_results": {"notes": ["Aligned by the mean electrostatic potential, HSE06's valence-band top lies 0.16 eV below r²SCAN+rVV10's, and its conduction-band bottom 0.07 eV above r²SCAN+rVV10's, whose gap is 0.93 eV with the supercell's settings. These values leave out spin–orbit coupling, which narrows the ground state's gap by 0.22 eV. Unless it is said below, a deep level stays put while those edges move, so its depth changes by that edge's shift.", "No negative state was found to be stable in the gap (though the crossing (0/−1) lies only 0.02 eV inside the conduction band).", "At a charge of +2, it has 4 Sb at 2.82 to 2.88 Å, where In had 4 Sb at 2.78 to 2.82 Å. At a charge of +1, with one unpaired electron and 48% of the atoms' spin on two Sb, it has 4 Sb at 2.85 to 3.01 Å, where In had 4 Sb at 2.78 to 2.82 Å. At a charge of 0, it has 3 Sb at 2.83 to 2.87 Å, 1 Al at 3.29 Å and 2 In at 3.43 to 3.45 Å, where In had 4 Sb at 2.78 to 2.82 Å (of which 1 Sb is now 3.84 Å away), and lies 1.6 Å off the site.", "At a charge of −2 it or the atoms near it can rearrange, but the best such structure that was found misses being stable by 0.08 eV where it comes nearest: it has 1 Al at 2.69 Å and 2 Sb at 2.85 Å, where In had 4 Sb at 2.78 to 2.82 Å (of which 2 Sb are now 3.43 to 3.51 Å away), and lies 0.9 Å off the site, and one Sb atom has moved 1.3 Å away from the defect's site, and two Sb have formed a bond of 3.21 Å.", "These energies put the crystal 14 meV per atom above its competing phases of other formulas, which is within the functional's error, so it is taken as level with them, which narrows the chemical potentials' range or fixes them.", "At a charge of 0 the defect can capture a hole from the valence-band top, which frees 0.72 eV. Its luminescence isn't settled, since with the atoms held the charge of +1 didn't stay on the defect, so these numbers are only for information. The atoms then rearrange, by 20.2 amu^½ Å in mass-weighted distance, and give 0.84 eV to phonons, which is more than that, so it gives off no light. An atom moves by 1.5 Å or more, so that distance is too long if a like site lies nearer. By the forces that set off that motion, the phonons' mean energy is 4 meV, and so the Huang–Rhys factor is 196. The two states' parabolas cross 0.00 eV up, which is the classical barrier to capture without light. Any error in HSE06's gap passes into these energies.", "That near the valence-band top, and at so high a charge, (+2/+1) may not lie in the gap at all, given the error of the correction for the cell's size.", "The remaining notes are on the crystal's structure and ground state.", "The crystal lies 15 meV per atom above another structure of this formula, one from Alexandria in space group I-42d."]}, "run_times": {"this_property": ["Our DFT code, r²SCAN single point, 2 runs (4 atoms): 4 s (108 k-points) and 7 s (338 k-points) on 4 vCPUs (AMD EPYC).", "Our DFT code, r²SCAN single point with band energies, 3 runs (4 atoms, 196 k-points): from 6 s (bands at 3 k-points) to 10 s (bands at 98 k-points) on 4 vCPUs (AMD EPYC), summing to 25 s.", "Our DFT code, HSE06 single point (4 atoms, 108 k-points): 15 s on 16 vCPUs (AMD EPYC).", "Our DFT code, r²SCAN DFPT Γ-point phonons, permittivity and Born charges with their ground state (4 atoms, 196 k-points, 9×9×9 k-mesh for the density and further k-points of its own for the field's response): 57 s on 16 vCPUs (AMD EPYC).", "pydefect, finite-size charge corrections, 23 runs: 1 to 3 s each on 4 vCPUs (Intel Xeon), summing to 47 s.", "Its runs, timed or not, include those on the perfect crystal, and any on an element, but not those behind its hull of competing phases."]}}